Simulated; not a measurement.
{"formula": "CrVO4", "space_group": "P2_1", "property": "magnetocrystalline anisotropy and orbital moments", "method": {"name": "r²SCAN with spin–orbit coupling, by second variation with a local stand-in for r²SCAN's exchange–correlation kernel in the spins' response", "program": "dft", "known_error": "Our tests hardly cover such a crystal, and so don't give its error."}, "notes": ["Orbital moments are means over a site's atoms, within atomic spheres, in second variation, and positive where parallel to the atom's spin.", "The finest k-mesh has 640 points, with 135 empty bands and a smearing of 0.05 eV.", "The remaining notes are on the crystal's structure and ground state.", "In our tests on oxides, the gap in r²SCAN with a U missed measured ones by 0.5 eV on average, and was about as often too wide as too narrow.", "r²SCAN+U can choose the wrong magnetic order, or give one to a crystal that really has none."], "caution": "Some of these results are doubtful; see the notes after them.", "values": {"anisotropy_constant_MJ_per_m3": 0.055, "anisotropy_energy_meV_per_magnetic_atom": 0.021, "easy_axis": "[−0.42 0 1]", "hard_axis": "[1 0 0.70]", "direction_is_clear_of_the_known_error": false, "spin_magnetisation_T": 0.59, "orbital_moments_μB": {"spins along [−0.42 0 1]": {"Cr": -0.026, "V": -0.004}, "spins along b": {"Cr": -0.026, "V": -0.003}}}, "structure": {"cell": {"a": 5.339, "b": 4.575, "c": 5.394, "beta": 114.93}, "sites": [["Cr", "2a", 0.0006, 0, 0.25], ["V", "2a", 0.4757, 0.4477, 0.2393], ["O", "2a", 0.1694, 0.6849, 0.1179], ["O", "2a", 0.1693, 0.8158, 0.614], ["O", "2a", 0.3548, 0.1961, 0.4116], ["O", "2a", 0.357, 0.2933, 0.9186]], "relaxed_in": "r²SCAN+U (U = 1 eV on Cr and 1 eV on V)", "starting_structure": "a calculated one from the Alexandria database"}, "ground_state": {"method": "r²SCAN+U", "program": "dft", "energy_above_hull_meV_per_atom": 37, "magnetic_order": "ferromagnetic"}, "notes_on_the_results": {"notes": ["These values may be far off, even in sign, since it is an insulator whose V has 0 of one spin's d orbitals, and none of the other's, over 80% full.", "Spin–orbit coupling is added to the collinear state by second variation. In r²SCAN the spin moments within atomic spheres are Cr 2.31, V 0.19 μB. This calculation leaves out the U, so its moments and gap differ from the ground state's. Without spin–orbit coupling, and on a rough k-mesh, the gap is about 0.6 eV.", "The easiest direction comes out as [−0.42 0 1]. Spins along b cost 0.0206 meV per magnetic atom more, and along [1 0 0.70], the hardest, 0.0551. The barrier between the first two is K = 0.055 MJ/m³. K is less than semilocal functionals usually miss by in an insulator, so which direction is easier isn't settled.", "In meV per magnetic atom, the energy along b less that along [−0.42 0 1] is made of +0.0199 from spin–orbit coupling in second variation and +0.0007 from the dipolar fields of every atom's moment, an anion's too (without a sample's shape). Half the change in each element's spin–orbit energy is Cr +0.0176, V +0.0029, O −0.0004. That splits what two elements cause together equally between them, and would add up to the first part if second order were exact.", "The anisotropy field 2|K|/M would be 0.237 T and the hardness 0.45, but no field, magnetic hardness or energy product is given as a value, since K's sign isn't settled.", "The anisotropy is for 0 K, and includes the dipolar energy. We haven't tested the orbital moments against measurements. The anisotropy belongs to the distorted crystal, and can be quite different in space group P2_1/c, with which the relaxation began.", "The remaining notes are on the crystal's structure and ground state.", "The crystal's relaxation began in space group P2_1/c with 12 atoms in the primitive cell, and didn't keep that symmetry.", "The crystal lies 37 meV per atom above another structure of this formula, a measured one (COD 1537316) in space group Cmcm.", "The gap depends on the magnetic order: on the k-points of the final runs in r²SCAN+U, an order with opposed spins at +14.2 meV per Cr has a gap about 0.5 eV wider than the given order's."]}, "run_times": {"this_property": ["r²SCAN single point with force-theorem magnetic anisotropy, 2 runs (24 atoms, 80 k-points, spin-polarised): 68 s and 3.5 min (640-point k-mesh for the non-self-consistent bands) on 16 vCPUs (AMD EPYC).", "pymatgen, Ewald sums of magnetic dipoles: 2 s on 4 vCPUs (AMD EPYC).", "Together these used 74 vCPU-minutes."]}}